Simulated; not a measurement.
{"formula": "ZnInCrSe4", "space_group": "Imma", "property": "refractive index and optical absorption", "method": {"name": "r²SCAN by independent particles, moved to HSE06's gap, without excitons, local fields, phonons or spin–orbit coupling", "program": "dft", "known_error": "We have no test on magnets, and in our tests on 54 other crystals with direct gaps over 1.2 eV, it missed the refractive index measured below the gap by 3% on average."}, "notes": ["In a magnet one shift for all transitions is crude, and those within an ion's own shell, which colour many such crystals, are missing.", "Spin–orbit coupling, which is left out, may change the gap and this spectrum.", "HSE06 can open a false gap in a magnetic chalcogenide, pnictide or intermetallic compound of V, Cr, Fe, Co or Ni that is really a metal, or make a real gap far too wide: in one of our tests three times the measured one.", "The onsets share the error of HSE06's gap. In our tests on 44 magnetic insulators of 3d metals, HSE06 missed the measured gap, mostly an edge of absorption, by 0.7 eV on average, and was usually too wide.", "The remaining notes are on the crystal's structure and ground state.", "r²SCAN can choose the wrong magnetic order, or give one to a crystal that really has none."], "caution": "Some of these results are doubtful; see the notes after them.", "structure": {"cell": {"a": 7.636, "b": 7.681, "c": 10.932}, "sites": [["Zn", "4e", 0, 0.25, 0.6231], ["In", "4a", 0, 0, 0], ["Cr", "4c", 0.25, 0.25, 0.25], ["Se", "8h", 0, 0.0223, 0.2505], ["Se", "8i", 0.2474, 0.25, 0.0161]], "relaxed_in": "r²SCAN", "starting_structure": "a calculated one from the Alexandria database"}, "values": {"refractive_index_at_long_wavelengths": 2.92, "electronic_permittivity": 8.54, "refractive_index_at_589_nm": 3.55, "refractive_index_at_589_nm_by_polarisation": {"along a": 3.57, "along b": 3.53, "along c": 3.54}, "birefringence_at_long_wavelengths": 0.05, "birefringence_at_589_nm": 0.043, "abbe_number": null, "onset_of_direct_absorption_at_1_per_μm_eV": 1.89, "onset_above_band_gap_eV": 0.26, "onset_of_direct_absorption_at_10_per_μm_eV": 2.33, "direct_absorption_at_589_nm_per_μm": 3.9, "efficiency_of_an_ideal_solar_cell_0.5_μm_thick_by_direct_absorption_percent": 21.3}, "ground_state": {"method": "r²SCAN", "program": "dft", "energy_above_hull_meV_per_atom": 43, "magnetic_order": "antiferromagnetic"}, "notes_on_the_results": {"notes": ["Every transition is moved up by 0.46 eV, which makes the least direct gap 1.74 eV, as in HSE06. The band gap in HSE06 is 1.63 eV, and without phonons nothing is absorbed between the two.", "The transition across r²SCAN's least direct gap is weak: its Kane energy 2|p|²/m is 0.15 eV, as a mean over polarisations (0.45 along a, 0.00 along b and 0.00 along c). That is summed over the 2 transitions within about 0.03 eV of the lowest. The first transition at that point whose mean Kane energy is 1 eV or more lies 0.14 eV higher.", "Some polarisation reaches 1 per μm at 1.86 eV, and at 1.99 eV all of them do, a spread of 0.13 eV. By axis, it is first reached at 1.94 eV along a, 1.99 eV along b and 1.86 eV along c.", "Up to 9 eV, the mean ε₂, smoothed by 0.1 eV, has a peak of 11 at 4.2 eV.", "Light of 589 nm lies above the direct gap, so the index there is the real part of a complex one, which we haven't tested and which can change fast with the wavelength. The mean index rises by 0.2650 from 656 to 486 nm, for an Abbe number of 9.6, which doesn't count, since the crystal absorbs at or near those wavelengths.", "Sunlight (AM1.5G) offers 24.6 mA/cm² above the band gap of 1.63 eV, of which a film 500 nm thick on a mirror, with no reflection at its front, absorbs 17.5 by direct transitions. With only the radiative loss of a perfect absorber with that gap, a film's efficiency would be 21.3%.", "The remaining notes are on the crystal's structure and ground state.", "Without a U, the gap in r²SCAN of a compound with moments on an open d shell can be several times too narrow."]}, "run_times": {"this_property": ["HSE06 single point with band energies (28 atoms, 18 k-points, bands at 9 k-points, spin-polarised): 68 s on 32 vCPUs (AMD EPYC).", "r²SCAN single point with independent-particle optics (28 atoms, 64 k-points, 345 bands, k·p interpolation between the k-points, spin-polarised): 3.2 min on 16 vCPUs (AMD EPYC).", "r²SCAN single point with independent-particle optics (28 atoms, 64 k-points, 1 k-point for the optics, 61 empty bands, spin-polarised): 63 s on 16 vCPUs (AMD EPYC).", "Together these used 1.7 vCPU-hours."]}}